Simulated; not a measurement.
{"formula": "Ca5(BO3)3F", "space_group": "Cm", "property": "the gap and the moments in HISS, a hybrid with two range separations", "method": {"name": "a middle-range hybrid, starting from the crystal as relaxed in r²SCAN", "program": "dft", "run_in": "HISS", "in_general": "HISS has exact exchange only at middle range (Lucero et al., 2012). Spin–orbit coupling and zero-point motion are left out. Allowing for those, in our tests it usually beat HSE06 in main-group semiconductors above 1.5 eV (tetrahedral ones mostly within 0.3), copper and silver halides, and wide-gap ionic crystals, though there it stays too narrow. Narrower gaps were too wide, and transition-metal oxides' by up to 3 eV. The DFT code gives the levels and the moments, and our own scripts find the band edges among them.", "caveats": ["The authors of HISS fitted its three parameters partly to the band gaps of a small set of solids, and this crystal may have been among them."]}, "notes": ["The DFT code calculated the crystal as relaxed in r²SCAN, with no atom moved, in HISS, which has exact exchange only at middle range, on PBE: at most 36%, where two electrons are 0.8 Å apart, and none where they meet or are far apart."], "structure": {"cell": {"a": 8.122, "b": 16.041, "c": 3.534, "beta": 100.77}, "sites": [["Ca", "2a", 0, 0, 0], ["Ca", "4b", 0.112, 0.3824, 0.2933], ["Ca", "4b", 0.235, 0.1783, 0.6357], ["B", "2a", 0.3542, 0, 0.6758], ["B", "4b", 0.4194, 0.304, 0.0495], ["O", "2a", 0.1822, 0, 0.5869], ["O", "4b", 0.0569, 0.1453, 0.06], ["O", "4b", 0.2639, 0.3272, 0.8476], ["O", "4b", 0.4321, 0.2282, 0.2368], ["O", "4b", 0.4413, 0.0742, 0.7212], ["F", "2a", 0.7952, 0, 0.3928]], "relaxed_in": "r²SCAN", "starting_structure": "a measured one from the Crystallography Open Database"}, "values": {"band_gap_by_HISS_in_eV": 6.95, "excess_of_the_least_direct_gap_over_the_band_gap_by_HISS_in_eV": 0}, "notes_on_the_results": {"notes": ["Band gap (HISS): 6.95 eV, direct, at Γ. r²SCAN's own gap is 4.91 eV, and direct."]}, "run_times": {"this_calculation": ["HISS single point with band energies (18 atoms, 24 k-points, bands at 4 k-points): 78 s on 16 vCPUs (AMD EPYC)."]}}